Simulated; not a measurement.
{"formula": "Li5V2N5", "space_group": "C2/m", "property": "spin–orbit splittings at the band edges", "method": {"name": "r²SCAN with spin–orbit coupling", "program": "dft", "known_error": "In our tests on 11 semiconductors with no atom heavier than tellurium, r²SCAN's split-off energies were typically 5% under the measured ones (in Carrier and Wei, arXiv:cond-mat/0403409), while its gaps are usually too narrow, and its spin splittings have had only one test against measurement (Sakano et al., arXiv:1205.3005)."}, "notes": ["The bands, and so the gap, were made self-consistent with spin–orbit coupling, with no atom moved.", "The crystal has an inversion, which with time reversal keeps every level twofold, so no band's spins are split.", "Coordinates of k are in the reciprocal axes of the conventional cell.", "The remaining notes are on the crystal's structure and ground state.", "The gap in r²SCAN is typically 20 to 30% too narrow, by our tests."], "values": {"r²SCAN_gap_without_the_coupling_eV": 1.61, "r²SCAN_gap_with_the_coupling_eV": 1.61, "valence_top_at": "near k = (0.39, 0, −0.36)", "conduction_bottom_at": "near k = (0.91, 0.39, −0.03)", "valence_spin_splitting_meV": 0, "valence_spin_splitting_coefficient_α_eV_Å": 0, "conduction_spin_splitting_meV": 0, "conduction_spin_splitting_coefficient_α_eV_Å": 0}, "structure": {"cell": {"a": 9.901, "b": 3.042, "c": 8.229, "beta": 108.44}, "sites": [["Li", "2a", 0, 0, 0], ["Li", "4i", 0.1579, 0, 0.5648], ["Li", "4i", 0.2436, 0, 0.8814], ["V", "4i", 0.46, 0, 0.7057], ["N", "2d", 0, 0.5, 0.5], ["N", "4i", 0.149, 0, 0.2983], ["N", "4i", 0.3951, 0, 0.1176]], "relaxed_in": "r²SCAN", "starting_structure": "a calculated one from the Alexandria database"}, "ground_state": {"method": "r²SCAN", "program": "dft", "energy_above_hull_meV_per_atom": 45, "magnetic_order": "none"}, "notes_on_the_results": {"notes": ["Without the coupling, neither edge is a threefold level that lies clear of the other bands, so no split-off energy is given."]}, "run_times": {"this_property": ["r²SCAN+SOC single point with band energies (12 atoms, 96 k-points, with a search for the band edges over many further k-points): 10 s on 16 vCPUs (AMD EPYC)."]}}